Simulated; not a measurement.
{"formula": "VRh5Pt6", "space_group": "Immm", "property": "orbital make-up of the electronic states", "method": {"name": "r²SCAN, with Löwdin's projections of the states", "program": "our DFT code", "known_error": "In our tests on 61 crystals, our DFT code and VASP agreed within 0.05 eV on a centre and 1 point on a share nine times in ten, but another choice of orbitals often changes a share by 10 to 60% of itself, and typically moves a centre by 0.1 eV, or by 0.3 for an early metal's d and 0.7 for a metal's p."}, "notes": ["Our DFT code projects the states on free atoms' orbitals, made orthogonal by Löwdin's method, and our own script averages over energy, so counts and shares are approximate.", "A shell's centre is the mean energy of the middle 80% of its filled states, over all its element's atoms, and its marks are the means around their 10% and 90% points. Its count includes its share of the bonds, so a formally empty shell has one too.", "Energies are from the Fermi level, and states are counted down to −12 eV, or −17 for V 3d. A shell may have gaps between its marks, so its centre is a mean and needn't be a level. Weight in a distant band can pull a mark far out, and the centre too.", "Densities of states are of both spins, and are converged to about 5%, except beside narrow peaks and in dips. Those at the Fermi level are averaged over about 0.1 eV, so beside a steep edge they take in its tail.", "The rest of the states lies in shells that aren't named, such as most elements' outer s, or in no orbital, as between the atoms. Most metals' empty p shells aren't projected on, so their neighbours' counts and shares take in part of that weight.", "These states are calculated without spin–orbit coupling, which would split Pt 5d."], "caution": "The crystal's structure or ground state is in some doubt; see the notes after the results.", "structure": {"cell": {"a": 3.846, "b": 7.771, "c": 11.571}, "sites": [["V", "2a", 0, 0, 0], ["Rh", "2d", 0.5, 0, 0.5], ["Rh", "4i", 0, 0, 0.3384], ["Rh", "4j", 0.5, 0, 0.161], ["Pt", "4h", 0, 0.2577, 0.5], ["Pt", "8l", 0, 0.2463, 0.1663]], "relaxed_in": "r²SCAN", "starting_structure": "a calculated one from the Alexandria database"}, "values": {"filled_shells": {"V 3d": {"electrons_per_atom": 3.7, "centre_eV": -2.54, "lower_mark_eV": -5.8, "upper_mark_eV": -0.4}, "Rh 4d": {"electrons_per_atom": 8.2, "centre_eV": -2.76, "lower_mark_eV": -5.8, "upper_mark_eV": -0.5}, "Pt 5d": {"electrons_per_atom": 8.8, "centre_eV": -3.99, "lower_mark_eV": -6.2, "upper_mark_eV": -1.2}}, "states_at_the_fermi_level_per_eV_per_atom": 1.2, "mean_states_per_eV_per_atom_in_ranges_from_the_fermi_level": {"−1.5 to 0 eV": 1.16, "−0.3 to 0 eV": 1.21, "0 to 0.3 eV": 1.22, "0 to 1.5 eV": 0.98}, "shares_at_the_fermi_level_percent": {"Rh 4d": 50, "Pt 5d": 38, "V 3d": 6, "the rest": 5}, "states_at_the_fermi_level_per_eV_per_atom_of_its_element": {"V 3d": 0.88, "Rh 4d": 1.45, "Pt 5d": 0.93}}, "ground_state": {"method": "r²SCAN", "program": "our DFT code", "energy_above_hull_meV_per_atom": 40, "magnetic_order": "ferrimagnetic", "kind_of_order_is_decided_in_this_method": false}, "notes_on_the_results": {"notes": ["Within 1.5 eV of the Fermi level the density of states, per eV and atom and averaged over about 0.1 eV, is highest (1.29) at −0.35 eV. Within 1.5 eV of the Fermi level it is lowest (0.48) at the upper end of that range.", "The remaining notes are on the crystal's structure and ground state.", "The magnetic order is undecided, since the lowest states are too close to rank with confidence. DFT often gives a metal weak moments that the real one lacks, so this one's may not be real.", "Spin–orbit coupling takes the ground state's largest spin moment from 0.44 to 0.22 μB."]}, "run_times": {"this_property": ["Our DFT code, r²SCAN single point with density of states (12 atoms, 10×10×10 k-mesh, 19×19×19 k-mesh for the density of states, spin-polarised): 3.9 min on 16 vCPUs (AMD EPYC)."]}}